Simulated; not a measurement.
{"formula": "BaPdS2", "space_group": "Cmcm", "property": "Seebeck coefficient against doping and temperature", "of": {"carriers": "holes"}, "method": {"name": "Boltzmann equation at a constant relaxation time, on HSE06's bands with spin–orbit coupling, as our own script fitted them to its levels and r²SCAN's", "program": "The DFT code and BoltzTraP2 26.3.1", "known_error": "In our tests on 16 doped crystals with gaps under 1 eV in r²SCAN, it missed 66 measured coefficients by 20 μV/K in the median, and nine in ten by under 70."}, "notes": ["BoltzTraP2 interpolated the bands from 283 k-points that symmetry leaves distinct, and misses further points near the edges by about 1 meV.", "Each mass is that of one parabolic band with as many holes and the same conductivity or Seebeck coefficient. Those are of the holes alone, and count the undoped crystal's own among them.", "While one sign of carrier conducts, the coefficient depends on how the relaxation time changes with energy, and not on its length. The second set of values has scattering in proportion to the density of states, which in doped crystals missed measurements by more, nearly always falling short, and sometimes had the wrong sign.", "The highest power factor is sought among the dopings of 10¹⁷ to 10²¹ per cm³ that give the coefficient the carriers' own sign, and leave the Fermi level within 0.5 eV of the gap.", "Doping only moves the Fermi level in the static crystal's bands, which is crude at 10²¹ per cm³. Phonon drag and polarons are left out, and whether the crystal can be so doped or so heated isn't calculated."], "caution": "Some of these results are doubtful; see the notes after them.", "structure": {"cell": {"a": 6.782, "b": 10.663, "c": 5.6}, "sites": [["Ba", "4c", 0, 0.3496, 0.25], ["Pd", "4a", 0, 0, 0], ["S", "8g", 0.2374, 0.0965, 0.25]], "relaxed_in": "r²SCAN+rVV10", "starting_structure": "a calculated one from the Materials Project"}, "values": {"net_doping_per_cm3": [1e+18, 1e+19, 1e+20, 1e+21], "seebeck_coefficient_microvolt_per_K": {"300 K": [649, 450, 255, 81], "600 K": [716, 518, 320, 126], "900 K": [682, 551, 353, 156]}, "seebeck_coefficient_with_scattering_by_density_of_states_microvolt_per_K": {"300 K": [614, 416, 225, 71], "600 K": [702, 504, 308, 128], "900 K": [318, 536, 344, 150]}, "seebeck_coefficient_by_axis_microvolt_per_K": {"a": {"300 K": [628, 430, 232, 29], "600 K": [669, 471, 271, 62], "900 K": [514, 502, 306, 111]}, "b": {"300 K": [567, 369, 175, 109], "600 K": [922, 729, 550, 458], "900 K": [302, 850, 663, 448]}, "c": {"300 K": [652, 454, 259, 86], "600 K": [721, 522, 324, 130], "900 K": [709, 551, 353, 153]}}, "conductivity_over_relaxation_time_1e18_per_ohm_m_s": {"300 K": [0.019, 0.18, 1.8, 16], "600 K": [0.016, 0.16, 1.6, 15], "900 K": [0.015, 0.15, 1.4, 13]}, "conductivity_over_relaxation_time_by_axis_1e18_per_ohm_m_s": {"a": {"300 K": [0.008, 0.08, 0.77, 4.8], "600 K": [0.0054, 0.053, 0.52, 3.4], "900 K": [0.0043, 0.038, 0.37, 2.7]}, "b": {"300 K": [0.00017, 0.0017, 0.014, 0.057], "600 K": [0.00016, 0.0016, 0.016, 0.22], "900 K": [0.00093, 0.0058, 0.059, 0.87]}, "c": {"300 K": [0.047, 0.47, 4.7, 43], "600 K": [0.043, 0.43, 4.3, 40], "900 K": [0.041, 0.39, 3.9, 37]}}, "undoped_seebeck_coefficient_microvolt_per_K": {"600 K": -503, "900 K": -366}, "undoped_seebeck_coefficient_with_scattering_by_density_of_states_microvolt_per_K": {"600 K": -965, "900 K": -635}, "undoped_seebeck_coefficient_by_axis_microvolt_per_K": {"a": {"600 K": -797, "900 K": -659}, "b": {"600 K": -1081, "900 K": -734}, "c": {"600 K": -246, "900 K": -174}}, "undoped_conductivity_over_relaxation_time_1e18_per_ohm_m_s": {"600 K": 8.2e-05, "900 K": 0.0068}, "undoped_conductivity_over_relaxation_time_by_axis_1e18_per_ohm_m_s": {"a": {"600 K": 5.4e-05, "900 K": 0.0045}, "b": {"600 K": 4e-05, "900 K": 0.0031}, "c": {"600 K": 0.00015, "900 K": 0.013}}, "undoped_carriers_of_each_sign_per_cm3": {"600 K": 1300000000000000.0, "900 K": 1.2e+17}, "fermi_level_below_the_valence_band_top_eV": {"300 K": [-0.14, -0.08, -0.01, 0.09], "600 K": [-0.32, -0.2, -0.08, 0.08], "900 K": [-0.52, -0.34, -0.16, 0.05]}, "conductivity_mass_in_electron_masses": {"300 K": [1.5, 1.5, 1.5, 1.8], "600 K": [1.7, 1.7, 1.8, 1.9], "900 K": [1.9, 1.9, 1.9, 2.1]}, "seebeck_mass_in_electron_masses": {"300 K": [3.3, 3.3, 3.3, 2.8], "600 K": [2.8, 2.8, 2.8, 2.4], "900 K": [2.4, 2.4, 2.4, 2.2]}, "highest_power_factor_over_relaxation_time_1e10_W_per_m_K2_s": {"300 K": 14, "600 K": 26, "900 K": 33}, "doping_at_that_power_factor_per_cm3": {"300 K": 3e+20, "600 K": 5e+20, "900 K": 7e+20}, "seebeck_coefficient_at_that_power_factor_microvolt_per_K": {"300 K": 164, "600 K": 177, "900 K": 182}, "gap_of_these_bands_eV": 1.19}, "ground_state": {"method": "r²SCAN+rVV10", "program": "dft", "energy_above_hull_meV_per_atom": 15, "magnetic_order": "none"}, "notes_on_the_results": {"notes": ["The bands are r²SCAN's, corrected by a fit to HSE06's own levels at 42 k-points. Near the edges the fit misses a point that is left out of it by about 6 meV, on average.", "The bands have a gap of 1.19 eV, against a gap of 0.32 eV in r²SCAN with spin–orbit coupling.", "Within 0.3 eV of their top, the valence bands have maxima at Γ (one valley).", "The undoped crystal's own electrons and holes change the coefficient by 10 μV/K or more up to 10¹⁸ per cm³ at 900 K, and the second set's often at heavier doping and lower temperature too. Those values hang on the gap, and on giving electrons and holes the same relaxation time.", "The undoped values hang on the gap, and the coefficient above all on the assumption that electrons and holes have the same relaxation time. At 600 K they hold only for a perfect crystal, since a real one's defects can outnumber so few carriers. At 600 K the coefficient can be tens of μV/K off, since the sums count no state over 18 kT from the Fermi level. At 300 K the gap is too wide for the sums to give them.", "The values without an axis are for grains of all orientations side by side. It can conduct under 5% as well along b as it does at best, so the coefficient there is of little use, and a few carriers of the other sign can set it.", "The remaining notes are on the crystal's structure and ground state.", "In r²SCAN+rVV10, a gap as narrow as this crystal's is often half the real one, or less."]}, "run_times": {"this_property": ["r²SCAN single point, 2 runs (8 atoms): 9 s (48 k-points) and 11 s (192 k-points) on 4 vCPUs (AMD EPYC).", "r²SCAN single point with band energies, 2 runs (8 atoms, 120 k-points): 11 s (bands at 4 k-points) and 20 s (bands at 108 k-points) on 4 vCPUs (AMD EPYC).", "r²SCAN+SOC single point with band energies, 6 runs (8 atoms, 105 k-points): from 9 s (bands at 12 k-points) to 30 s (bands at 90 k-points) on 16 vCPUs (AMD EPYC), summing to 2.0 min.", "Gaussian-process model of a hybrid's correction to the bands, 3 runs: 2 s each on 4 vCPUs (Intel Xeon), summing to 6 s.", "HSE06+SOC single point with band energies, 2 runs (8 atoms, 36 k-points, light settings): 92 s (bands at 12 k-points) and 1.7 min (bands at 18 k-points) on 16 vCPUs (AMD EPYC).", "BoltzTraP2, band interpolation and Boltzmann transport (8 atoms, 7 bands, 283 irreducible k-points): 5 s on 4 vCPUs (Intel Xeon).", "BoltzTraP2, band interpolation and search for valleys (8 atoms, 7 bands, 283 irreducible k-points): 4 s on 4 vCPUs (Intel Xeon).", "Together these used 88 vCPU-minutes."]}}